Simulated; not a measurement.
{"formula": "Ta2VF12", "space_group": "P-1", "property": "electric field gradients and quadrupole couplings", "method": {"name": "r²SCAN+U+rVV10 (U = 1 eV on V)", "program": "dft", "known_error": "In our tests on 74 crystals, none a known magnet or with a U, 83 quadrupole couplings lay typically 10% from the measured ones, but small ones can be far off, and in four salts with nearly degenerate d orbitals Fe's Mössbauer splittings were mostly 1.6 to 3 times too large."}, "notes": ["The gradients are for atoms at rest. Vzz is the tensor's principal value of largest size. A coupling is the size of eQVzz/h, for the isotope's tabulated quadrupole moment Q (Stone, IAEA, INDC(NDS)-0833, 2021). A site's number counts its element's sites in the structure's order.", "Spin–orbit coupling is left out, which can move the gradients at and beside Ta. In our tests it moved some heavy elements' by next to nothing, and Bi's in Bi₂Se₃ by over half.", "The gradients are those of the magnetic state, whose order, uneven filling of the orbitals or slight distortion can give a site a gradient or an asymmetry that the structure's symmetry forbids. Where it makes a site's atoms differ, the largest is given. An NQR line leaves out the hyperfine field of that order, which would split it.", "The remaining notes are on the crystal's structure and ground state.", "In our tests on five chlorides and bromides, the gap in r²SCAN with a U was up to 1.5 eV too narrow. We have tested no fluoride, whose gap may be several eV too narrow.", "With spin–orbit coupling a gap in r²SCAN+U+rVV10 is usually too narrow, so it needn't be nearer the real one than the gap without.", "r²SCAN+U+rVV10 can choose the wrong magnetic order, or give one to a crystal that really has none."], "caution": "The crystal's structure or ground state is in some doubt; see the notes after the results.", "structure": {"cell": {"a": 4.986, "b": 5.422, "c": 8.702, "alpha": 74.42, "beta": 90.01, "gamma": 63.45}, "sites": [["Ta", "2i", 0.2603, 0.517, 0.7269], ["V", "1a", 0, 0, 0], ["F", "2i", 0.0293, 0.2628, 0.4528], ["F", "2i", 0.0066, 0.7367, 0.8653], ["F", "2i", 0.0675, 0.2681, 0.8019], ["F", "2i", 0.4597, 0.7391, 0.0691], ["F", "2i", 0.4499, 0.7475, 0.7087], ["F", "2i", 0.5358, 0.2652, 0.6283]], "relaxed_in": "r²SCAN+U+rVV10 (U = 1 eV on V)", "starting_structure": "a guess, made by putting other elements into another crystal's structure, and relaxing or resizing it with learned potentials"}, "values": {"sites": {"Ta": {"Vzz_1e21_V_per_m2": 5.34, "asymmetry": 0.39, "isotope": "181Ta", "quadrupole_coupling_size_MHz": 410, "highest_NQR_line_MHz": 86.4}, "V": {"Vzz_1e21_V_per_m2": -0.53, "asymmetry": 0.66, "Vzz_axis": "at 19° to its shortest bond (to F)", "isotope": "51V", "quadrupole_coupling_size_MHz": 0.661, "highest_NQR_line_MHz": 0.135}, "F1": {"Vzz_1e21_V_per_m2": 3.14, "asymmetry": 0.06}, "F2": {"Vzz_1e21_V_per_m2": 7.72, "asymmetry": 0.13}, "F3": {"Vzz_1e21_V_per_m2": 7.81, "asymmetry": 0.16}, "F4": {"Vzz_1e21_V_per_m2": 7.87, "asymmetry": 0.24}, "F5": {"Vzz_1e21_V_per_m2": 3.93, "asymmetry": 0.15}, "F6": {"Vzz_1e21_V_per_m2": 3.62, "asymmetry": 0.18}}}, "ground_state": {"method": "r²SCAN+U+rVV10", "program": "dft", "energy_above_hull_meV_per_atom": 0, "magnetic_order": "ferromagnetic", "kind_of_order_is_decided_in_this_method": false}, "notes_on_the_results": {"notes": ["By Löwdin's projections, V's d orbitals hold 3.44 electrons, and dxy + dx²−y² − (dxz + dyz)/2 − dz² is +0.01, with z along the axis of Vzz. These counts move charge from anions to cations, so they compare only between sites with like neighbours, and to about 0.03 electron. A positive imbalance makes Vzz more positive, but uneven p orbitals, which aren't counted, often outweigh it.", "The remaining notes are on the crystal's structure and ground state.", "The crystal's relaxation moved far from the starting structure.", "The magnetic order is undecided, since the lowest states are too close to rank with confidence.", "The gap depends on the order: in r²SCAN+U+rVV10 and on the same k-points, another state, with opposed spins and no net moment, has a gap that is 0.06 eV wider."]}, "run_times": {"this_property": ["r²SCAN+U+rVV10 single point with electric field gradients (15 atoms, 240 k-points, spin-polarised): 36 s on 16 vCPUs (AMD EPYC).", "r²SCAN+U+rVV10 single point (15 atoms, 240 k-points, spin-polarised): 46 s on 16 vCPUs (AMD EPYC).", "Together these used 22 vCPU-minutes."]}}